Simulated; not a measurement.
{"formula": "TaAsO4", "space_group": "Pnna", "property": "relaxed structure and formation energy", "method": {"name": "r²SCAN", "program": "dft", "known_error": "On oxides and halides in our tests, it missed measured formation enthalpies by 0.07 eV per atom and volumes by 1% on average. Its competing phases and elements may have used any of our builds. Put on one zero, their energies agreed within 0.13 meV per atom in nine of ten, but about one magnetic run in fifty ended in another state."}, "notes": ["A learned potential took the relaxation's first steps, and DFT finished it. No distortion of lower symmetry was looked for, except any that an order of spins or orbitals brings, so the crystal may be unstable against one.", "The values with spin–orbit coupling rest on a further run, with no atom moved. All the others leave it out.", "The hull is built from a list of measured and predicted phases of these elements, in the same method. Most of those were relaxed by a learned potential and then loosely by DFT, which in a few left the potential's cell as it was.", "In our tests the cohesive energies of 22 transition metals missed by 0.4 eV per atom on average, and a compound carries its elements' errors in proportion.", "A label such as O1 counts that element's sites, in the structure's order.", "The formation energy is relative to bcc Ta, black As (not its usual form) and O₂ molecules.", "The relaxed crystal is itself among the listed phases, one from the Materials Project.", "In a wide-gap oxide of Ti, V, Nb, Ta, Mo or W, the gap in r²SCAN is typically 0 to 15% below the measured edge of absorption, by our tests."], "structure": {"cell": {"a": 5.454, "b": 11.711, "c": 5.003}, "sites": [["Ta", "4d", 0.1267, 0.25, 0.25], ["As", "4c", 0.25, 0, 0.6511], ["O", "8e", 0.088, 0.0899, 0.4153], ["O", "8e", 0.1463, 0.6999, 0.5077]], "relaxed_in": "r²SCAN", "before_relaxation": {"source": "a calculated one from the Materials Project", "space_group": "Pnna", "cell": {"a": 5.518, "b": 11.854, "c": 5.063}, "sites": [["Ta", "4d", 0.1209, 0.25, 0.25], ["As", "4c", 0.25, 0, 0.6514], ["O", "8e", 0.0841, 0.0902, 0.4132], ["O", "8e", 0.1452, 0.7002, 0.5039]]}}, "values": {"formation_energy_eV_per_atom": -2.279, "energy_above_hull_meV_per_atom": 52, "cohesive_energy_eV_per_atom": 5.98, "band_gap_eV": 3.35, "gap_is_direct": false, "least_direct_gap_eV": 3.37, "density_g_per_cm3": 6.65, "volume_Å3_per_atom": 13.31, "magnetic_order": "none", "formation_energy_with_spin_orbit_eV_per_atom": -2.276, "band_gap_with_spin_orbit_eV": 3.31, "least_direct_gap_with_spin_orbit_eV": 3.35, "dimensions_of_bonding": 3, "is_polar": false, "nearest_neighbours_Å": {"As–O": 1.81, "Ta–O": 1.88}, "neighbours": {"Ta": "6 O (2 at 1.88, 2 at 2.01 and 2 at 2.06 Å) [TaO₆ octahedron, angles 84 to 98°]", "As": "4 O (2 at 1.81 and 2 at 2.15 Å, the nearest two 99° apart)", "O1": "2 As at 1.81 and 2.15 Å and 1 Ta at 2.06 Å", "O2": "2 Ta at 1.88 and 2.01 Å (144° apart)"}, "shortest_distances_of_other_pairs_Å": {"Ta–Ta": 3.7}, "lowest_mixture_of_other_formulas": [{"formula": "Ta9O21(AsO4)", "space_group": "I-4", "share_of_atoms": 0.648, "formation_energy_eV_per_atom": -2.934, "structure_is_by_analogy": true}, {"formula": "As2O3", "space_group": "P2_1/c", "share_of_atoms": 0.34, "formation_energy_eV_per_atom": -1.265, "structure_is_from": "the Materials Project"}, {"formula": "As", "share_of_atoms": 0.012}], "energy_above_that_mixture_meV_per_atom": 52}, "notes_on_the_results": {"notes": ["Through its 6 O, Ta shares corners with 4 Ta (Ta–O–Ta 144°) and 4 As. Through its 4 O, As shares edges with 2 As, and corners with 4 Ta.", "Another structure of this formula, one built by analogy with a form of BiTaO₄, in space group P-1, lies 28 meV per atom below the crystal. That structure has a formation energy of −2.307 eV per atom and 13.6 Å³ per atom, and is listed with 24 atoms in its primitive cell. On its own mesh of k-points, that structure's gap is 3.1 eV in r²SCAN.", "No moments survive from a start with parallel spins.", "The band gap is indirect, from a point near k = (0, 0, 0.24) to Γ. At their nearest, the two edges' k-points lie 0.30 Å⁻¹ apart. The least direct gap lies at Γ. Here k is in the reciprocal axes of the conventional cell."]}, "run_times": {"relaxation_and_ground_state": ["The learned potential PET-MAD, first guess at the structure, which DFT may not use (24 atoms): 11 s on 4 vCPUs (Intel Xeon).", "r²SCAN single point, 3 runs (24 atoms): from 5 s (18 k-points) to 29 s (144 k-points) on 4 vCPUs, summing to 48 s.", "r²SCAN relaxation (24 atoms, 36 k-points, 7 steps): 21 s on 4 vCPUs (Intel Xeon Platinum 8375C).", "r²SCAN single point with band energies, 4 runs (24 atoms, 36 k-points): from 19 s (bands at 18 k-points) to 40 s (bands at 71 k-points) on 4 vCPUs (Intel Xeon), summing to 1.9 min.", "r²SCAN+SOC single point with band energies (24 atoms, 18 k-points, bands at 13 k-points): 56 s on 4 vCPUs (AMD EPYC 7R13).", "Together these used 17 vCPU-minutes."]}}